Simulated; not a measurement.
{"formula": "Y6C2S", "space_group": "C2/m", "property": "relaxed structure and formation energy", "method": {"name": "r²SCAN", "program": "dft", "known_error": "On alloys and other crystals with few anions or none in our tests, it missed measured formation enthalpies by 0.05 eV per atom and volumes by 1.5% on average. Its competing phases and elements may have used any of our builds. Put on one zero, their energies agreed within 0.13 meV per atom in nine of ten, but about one magnetic run in fifty ended in another state."}, "notes": ["A learned potential took the relaxation's first steps, and DFT finished it. No distortion of lower symmetry was looked for, except any that an order of spins or orbitals brings, so the crystal may be unstable against one.", "The hull is built from a list of measured and predicted phases of these elements, in the same method. Most of those were relaxed by a learned potential and then loosely by DFT, which in a few left the potential's cell as it was.", "In our tests the cohesive energies of 22 transition metals missed by 0.4 eV per atom on average, and a compound carries its elements' errors in proportion.", "The states at the Fermi level are averaged over about 0.1 eV.", "A label such as Y1 counts that element's sites, in the structure's order.", "The formation energy is relative to hcp Y (ferromagnetic in r²SCAN, unlike the real metal; the moments lower that metal by about 40 meV per Y atom), graphite and orthorhombic S₈.", "Our list of phases has no other structure of this formula, so none was compared."], "values": {"formation_energy_eV_per_atom": -0.774, "energy_above_hull_meV_per_atom": 50, "cohesive_energy_eV_per_atom": 5.54, "band_gap_eV": 0.0, "states_at_fermi_level_per_eV_per_atom": 0.54, "unenhanced_sommerfeld_coefficient_mJ_per_K2_per_mol_of_atoms": 1.27, "density_g_per_cm3": 4.51, "volume_Å3_per_atom": 24.14, "magnetic_order": "none", "dimensions_of_bonding": 3, "is_polar": false, "nearest_neighbours_Å": {"Y–C": 2.45, "Y–S": 2.7}, "neighbours": {"Y1": "3 C at 2.52 Å and 9 Y at 3.39 to 3.69 Å", "Y2": "2 C at 2.49 Å, 1 S at 2.71 Å and 7 Y at 3.39 to 3.69 Å", "Y3": "1 C at 2.45 Å, 2 S at 2.70 Å and 7 Y at 3.53 to 3.69 Å", "C": "6 Y (1 at 2.45, 2 at 2.49 and 3 at 2.52 Å) [CY₆ octahedron, angles 85 to 95°]", "S": "6 Y (4 at 2.70 and 2 at 2.71 Å) [SY₆ octahedron, angles 83 to 97°]"}, "lowest_mixture_of_other_formulas": [{"formula": "Y6C3S2", "space_group": "C2/m", "share_of_atoms": 0.611, "formation_energy_eV_per_atom": -1.234, "structure_is_from": "Alexandria"}, {"formula": "Y", "share_of_atoms": 0.222}, {"formula": "Y2C", "space_group": "R-3m", "share_of_atoms": 0.167, "formation_energy_eV_per_atom": -0.418, "structure_is_from": "the Materials Project"}], "energy_above_that_mixture_meV_per_atom": 50}, "structure": {"cell": {"a": 15.976, "b": 3.688, "c": 7.58, "beta": 103.38}, "sites": [["Y", "4i", 0.1704, 0, 0.5627], ["Y", "4i", 0.1733, 0, 0.117], ["Y", "4i", 0.4902, 0, 0.7366], ["C", "4i", 0.3324, 0, 0.6647], ["S", "2a", 0, 0, 0]], "relaxed_in": "r²SCAN", "before_relaxation": {"source": "a calculated one from the Alexandria database", "space_group": "C2/m", "cell": {"a": 16.003, "b": 3.684, "c": 7.573, "beta": 103.17}, "sites": [["Y", "4i", 0.1704, 0, 0.564], ["Y", "4i", 0.1735, 0, 0.1166], ["Y", "4i", 0.4896, 0, 0.735], ["C", "4i", 0.3323, 0, 0.6643], ["S", "2a", 0, 0, 0]]}}, "notes_on_the_results": {"notes": ["Through its 3 C, Y1 shares edges with 3 Y, and corners with 9 Y (Y–C–Y 90 to 177°). Through its 2 C and 1 S, Y2 shares edges with 3 Y, and corners with 9 Y (Y–C/S–Y 91 to 180°). Through its 1 C and 2 S, Y3 shares edges with 3 Y, and corners with 9 Y (Y–C/S–Y 86 to 180°).", "No lower state came from starting with parallel spins. The relaxation ended with a net 0.18 μB in its cell of 9 atoms, which counts as only a trace, so the final run had no spin."]}, "run_times": {"relaxation_and_ground_state": ["The learned potential PET-MAD, first guess at the structure, which DFT may not use (9 atoms): 11 s on 4 vCPUs (Intel Xeon).", "r²SCAN single point, 2 runs (9 atoms): 11 s (160 k-points, light settings) and 20 s (36 k-points, spin-polarised) on 4 vCPUs (AMD EPYC).", "r²SCAN single point, 3 runs (9 atoms): from 10 s to 11 s (both of those: 160 k-points, spin-polarised, light settings) on 16 vCPUs (AMD EPYC), summing to 31 s.", "r²SCAN relaxation (9 atoms, 200 k-points, spin-polarised, 5 steps): 26 s on 16 vCPUs (AMD EPYC).", "r²SCAN single point with band energies (9 atoms, 240 k-points, bands at 282 k-points): 11 s on 16 vCPUs (AMD EPYC).", "Together these used 21 vCPU-minutes."]}}